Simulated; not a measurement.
{"formula": "C19H18O3", "space_group": "P-1", "property": "effective masses", "method": {"name": "r²SCAN+rVV10 without spin–orbit coupling or phonons, as the bare bands' conductivity masses, averaged over each edge's carriers at 300 K", "program": "The DFT code and BoltzTraP2 26.3.1"}, "notes": ["A carrier's mass is the harmonic mean over directions.", "The distance to the next band is the least at one k-point, among the states within 0.1 eV of the edge.", "A density-of-states mass gives the effective density of states at 300 K, and can lie under the conductivity mass where a band isn't parabolic.", "Values are capped at 50 mₑ. A heavier mass is only rough, and the interpolation's noise can make it far too light.", "Coordinates of k are in the reciprocal axes of the conventional cell.", "The remaining notes are on the crystal's structure and ground state.", "In a crystal of molecules, the gap in r²SCAN+rVV10 was typically 35 to 45% narrower than by G₀W₀ in our tests."], "structure": {"cell": {"a": 7.876, "b": 9.323, "c": 11.384, "alpha": 104.58, "beta": 108.99, "gamma": 102.46}, "sites": [["C", "2i", 0.0559, 0.2233, 0.1626], ["C", "2i", 0.0627, 0.3655, 0.2429], ["C", "2i", 0.0701, 0.7315, 0.4036], ["C", "2i", 0.1187, 0.2193, 0.0613], ["C", "2i", 0.1303, 0.6519, 0.2976], ["C", "2i", 0.1314, 0.5042, 0.2226], ["C", "2i", 0.1384, 0.2951, 0.6376], ["C", "2i", 0.1593, 0.8002, 0.3214], ["C", "2i", 0.1908, 0.7775, 0.548], ["C", "2i", 0.1899, 0.3557, 0.0395], ["C", "2i", 0.1967, 0.4988, 0.1199], ["C", "2i", 0.2161, 0.9236, 0.6352], ["C", "2i", 0.2299, 0.9503, 0.3067], ["C", "2i", 0.2884, 0.6829, 0.5973], ["C", "2i", 0.3376, 0.9752, 0.768], ["C", "2i", 0.3342, 0.6399, 0.0085], ["C", "2i", 0.3915, 0.3108, 0.5697], ["C", "2i", 0.4104, 0.734, 0.7304], ["C", "2i", 0.4361, 0.8805, 0.8157], ["H", "2i", -0.0004, 0.1168, 0.1786], ["H", "2i", 0.011, 0.3698, 0.3208], ["H", "2i", 0.1134, 0.1084, -0.0021], ["H", "2i", 0.1461, 1.0257, 0.3254], ["H", "2i", 0.1408, 0.9981, 0.5978], ["H", "2i", 0.2283, 0.9318, 0.2077], ["H", "2i", 0.2331, 0.3491, 0.9577], ["H", "2i", 0.2371, 0.5528, 0.9121], ["H", "2i", 0.2689, 0.569, 0.5303], ["H", "2i", 0.3772, 1.013, 0.3779], ["H", "2i", 0.3562, 0.0902, 0.8324], ["H", "2i", 0.3512, 0.7561, 0.0021], ["H", "2i", 0.4092, 0.297, 0.4772], ["H", "2i", 0.4368, 0.2263, 0.6128], ["H", "2i", 0.4711, 0.62, 0.0395], ["H", "2i", 0.4739, 0.4285, 0.6412], ["H", "2i", 0.4867, 0.6603, 0.7682], ["H", "2i", 0.4653, 0.0788, 0.0814], ["O", "2i", 0.1918, 0.2841, 0.5359], ["O", "2i", 0.2497, 0.3235, 0.7501], ["O", "2i", 0.2591, 0.6376, 0.1067]], "relaxed_in": "r²SCAN+rVV10", "starting_structure": "a measured one from the Crystallography Open Database"}, "values": {"electron_mass_mₑ": 15, "electron_masses_by_direction_mₑ": {"along [111]": 6.1, "at 12° from a": 34, "at 9° from [01−1]": "over 50"}, "electron_density_of_states_mass_mₑ": 10, "effective_density_of_conduction_states_at_300_K_per_cm3": 8.3e+20, "conduction_bottom_at": "zone-boundary point k = (0.5, 0, −0.5)", "distance_to_the_next_conduction_band_eV": 0.0, "hole_mass_mₑ": 14, "hole_masses_by_direction_mₑ": {"at 5° from b": 7.2, "at 17° from [10−1]": 19, "at 23° from the normal to the ab plane": 44}, "hole_density_of_states_mass_mₑ": 9.3, "effective_density_of_valence_states_at_300_K_per_cm3": 7.1e+20, "valence_top_at": "zone-boundary point k = (−0.5, 0.5, 0.5)", "distance_to_the_next_valence_band_eV": 0.01}, "ground_state": {"method": "r²SCAN+rVV10", "program": "dft", "energy_above_hull_meV_per_atom": 230, "magnetic_order": "none"}, "notes_on_the_results": {"notes": ["Electrons, whose edge lies at the zone-boundary point k = (0.5, 0, −0.5): 6.08 mₑ along [111], 34.0 at 12° from a and 110 at 9° from [01−1], with a harmonic mean of 14.8. Their density-of-states mass, with all bands and valleys, is 10.3 mₑ. At the edge's own wavevector, the next band lies 0.14 eV higher. Among the states within 0.1 eV of the edge, that vertical distance falls to zero.", "The remaining notes are on the crystal's structure and ground state.", "Its volume ends 5% smaller than in the measured structure from which it began. The calculation leaves out thermal and zero-point expansion."], "on_the_method": {"known_error": "We have no test on crystals of molecules or on bands as narrow as its electrons' and holes', whose masses depend strongly on the functional, and whose real carriers often hop as small polarons."}}, "run_times": {"this_property": ["r²SCAN+rVV10 single point with band energies, 5 runs (80 atoms, 18 k-points): from 8 s (bands at 1 k-point) to 75 s (bands at 320 k-points) on 16 vCPUs, summing to 3.6 min.", "BoltzTraP2, band interpolation and Boltzmann transport (80 atoms, 4 bands, 294 irreducible k-points): 4 s on 4 vCPUs (Intel Xeon).", "Together these used 58 vCPU-minutes."]}}